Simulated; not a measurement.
{"formula": "Zr4FeAu", "space_group": "P4/mcc", "property": "relaxed structure and formation energy", "method": {"name": "r²SCAN", "program": "our DFT code", "known_error": "On magnetic metals in our tests, it missed measured formation enthalpies by 0.08 eV per atom and volumes by 2% on average. Its competing phases and elements may have used any of our builds. Put on one zero, their energies agreed within 0.13 meV per atom in nine of ten, but about one magnetic run in fifty ended in another state."}, "notes": ["A learned potential took the relaxation's first steps, and DFT finished it. No distortion of lower symmetry was looked for, except any that an order of spins or orbitals brings, so the crystal may be unstable against one.", "The values with spin–orbit coupling rest on a further run, with no atom moved and the spins started along c. All the others leave it out. In our tests on six compounds, our DFT code and VASP differed by 0.01 eV per atom on average in the coupling's effect on the formation energy.", "The hull is built from a list of measured and predicted phases of these elements, in the same method. Most of those were relaxed by a learned potential and then loosely by DFT, which in a few left the potential's cell as it was.", "In our tests the cohesive energies of 22 transition metals missed by 0.4 eV per atom on average, and a compound carries its elements' errors in proportion.", "The states at the Fermi level are averaged over about 0.1 eV.", "The formation energy is relative to ω-Zr (lower in r²SCAN than its usual form), ferromagnetic bcc Fe and fcc Au.", "Our list of phases has no other structure of this formula, so none was compared.", "r²SCAN puts the magnetic metals Cr, Fe and Co too low in energy beside many of their compounds, so one that has been made can seem unstable, most of all where that element is among its competing phases. In our tests, the formation energies of CoSb, Co₂P, Zr₂Co, HfCo₂, FeGe, FeSi and Cr₃Si lay about 0.1 to 0.2 eV per atom above measured ones, but those of Pt's alloys with Cr or Fe (CrPt₃, FePt, FePt₃ and Fe₃Pt) lay about as far below.", "r²SCAN can give a metal moments that are too large, or that the real one lacks, and can choose the wrong order."], "structure": {"cell": {"a": 6.512, "c": 5.717}, "sites": [["Zr", "8m", 0.1526, 0.3148, 0], ["Fe", "2a", 0, 0, 0.25], ["Au", "2c", 0.5, 0.5, 0.25]], "relaxed_in": "r²SCAN", "before_relaxation": {"source": "a calculated one from the Alexandria database", "space_group": "P4/mcc", "cell": {"a": 6.546, "c": 5.678}, "sites": [["Zr", "8m", 0.1492, 0.3146, 0], ["Fe", "2a", 0, 0, 0.25], ["Au", "2c", 0.5, 0.5, 0.25]]}}, "values": {"formation_energy_eV_per_atom": -0.206, "energy_above_hull_meV_per_atom": 94, "cohesive_energy_eV_per_atom": 5.35, "band_gap_eV": 0.0, "states_at_fermi_level_per_eV_per_atom": 0.65, "unenhanced_sommerfeld_coefficient_mJ_per_K2_per_mol_of_atoms": 1.54, "density_g_per_cm3": 8.46, "volume_Å3_per_atom": 20.2, "magnetic_order": "antiferromagnetic", "kind_of_order_is_decided_in_this_method": true, "net_moment_μB_per_formula_unit": 0.0, "formation_energy_with_spin_orbit_eV_per_atom": -0.224, "band_gap_with_spin_orbit_eV": 0.0, "states_at_fermi_level_with_spin_orbit_per_eV_per_atom": 0.66, "dimensions_of_bonding": 3, "is_polar": false, "nearest_neighbours_Å": {"Zr–Fe": 2.69, "Au–Au": 2.86}, "neighbours": {"Zr": "2 Fe at 2.69 Å, 2 Au at 2.93 Å and 11 Zr at 3.13 to 3.74 Å", "Fe": "8 Zr at 2.69 Å and 2 Fe at 2.86 Å", "Au": "2 Au at 2.86 Å and 8 Zr at 2.93 Å"}, "lowest_mixture_of_other_formulas": [{"formula": "Zr3Au", "space_group": "Pm-3n", "share_of_atoms": 0.667, "formation_energy_eV_per_atom": -0.375, "structure_is_from": "the Materials Project"}, {"formula": "ZrFe2", "space_group": "Fd-3m", "share_of_atoms": 0.25, "formation_energy_eV_per_atom": -0.199, "structure_is_from": "the Materials Project"}, {"formula": "Zr", "share_of_atoms": 0.083}], "energy_above_that_mixture_meV_per_atom": 94}, "run_times": {"relaxation_and_ground_state": ["The learned potential PET-OMat, first guess at the structure, which DFT may not use (12 atoms): 11 s on 4 vCPUs (AMD EPYC).", "Our DFT code, r²SCAN single point, 7 runs (12 atoms): from 15 s (128 k-points, light settings) to 46 s (150 k-points, spin-polarised, light settings) on 4 vCPUs (AMD EPYC), summing to 3.6 min.", "Our DFT code, r²SCAN single point, 14 runs (spin-polarised): from 12 s (24 atoms, 64 k-points, light settings) to 50 s (24 atoms, 180 k-points) on 16 vCPUs (AMD EPYC), summing to 5.8 min.", "Our DFT code, r²SCAN relaxation, 4 runs (spin-polarised): from 20 s (12 atoms, 128 k-points, 6 steps) to 60 s (24 atoms, 72 k-points, 6 steps) on 16 vCPUs (AMD EPYC), summing to 2.4 min.", "Our DFT code, r²SCAN single point with band energies (24 atoms, 180 k-points, bands at 72 k-points, spin-polarised): 90 s on 16 vCPUs (AMD EPYC).", "Our DFT code, r²SCAN single point with density of states (24 atoms, 54 k-points, 432-point k-mesh for the density of states, spin-polarised): 44 s on 16 vCPUs (AMD EPYC).", "Our DFT code, r²SCAN+SOC single point with density of states (24 atoms, 54 k-points, 432-point k-mesh for the density of states): 2.3 min on 16 vCPUs (AMD EPYC).", "Together these used 3.6 vCPU-hours."]}}